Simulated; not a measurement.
{"formula": "AgPtIrO6", "space_group": "P-31c", "property": "altermagnetism and spin splitting", "method": {"name": "r²SCAN", "program": "dft", "known_error": "Its classing of a given order agreed with a second analysis for all 137 antiferromagnets in our tests, so it is as sure as the calculated order and structure."}, "notes": ["These values belong to the calculated collinear order, which may well not be the real one, and another order would have others.", "The values leave out spin–orbit coupling.", "The remaining notes are on the crystal's structure and ground state.", "Without a U, r²SCAN can turn an insulating oxide or halide with moments into a metal.", "The magnetic orders were compared without spin–orbit coupling, which is strong on Ir, and can change which is lowest.", "r²SCAN can give a metal moments that are too large, or that the real one lacks, and can choose the wrong order."], "caution": "The crystal's structure or ground state is in some doubt; see the notes after the results.", "structure": {"cell": {"a": 5.219, "c": 9.214}, "sites": [["Ag", "2b", 0, 0, 0], ["Pt", "2c", "1/3", "2/3", 0.25], ["Ir", "2d", "2/3", "1/3", 0.25], ["O", "12i", 0.0076, 0.3733, 0.6358]], "relaxed_in": "r²SCAN", "starting_structure": "a calculated one from the Alexandria database"}, "values": {"is_altermagnet": false, "largest_spin_moment_within_a_sphere_μB": 0.72}, "ground_state": {"method": "r²SCAN", "program": "dft", "energy_above_hull_meV_per_atom": 62, "magnetic_order": "antiferromagnetic", "kind_of_order_is_decided_in_this_method": false}, "notes_on_the_results": {"notes": ["In the calculated order, spins are opposed in 2/3 of the Ir–Ir pairs at 5.22 Å and in 1/3 at 5.51 Å. The real crystal's pattern can be another.", "It isn't an altermagnet, since a translation takes one spin's atoms to the other's, which makes the two spins' bands the same at every k-point. None of the orders that were searched is one.", "The remaining notes are on the crystal's structure and ground state.", "The magnetic order is undecided, since the lowest states are too close to rank with confidence.", "In its magnetic order, a distortion strains the crystal by up to 1.4% and shifts atoms by up to 0.03 Å, which is averaged out in the structure that is given."]}}